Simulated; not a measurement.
{"material": "amorphous Si₃₈C₃₃N₂₉ at 2.188 g/cm³", "family": "covalent amorphous films", "design": {"base": "C", "second": "N", "second_percent": 29, "third": "Si", "third_percent": 38, "fourth": null, "fourth_percent": 0, "packing": 75}, "nominal_atomic_percent": {"C": 33.0, "N": 29.0, "Si": 38.0}, "method": "One cell of this glass, which learned potentials quenched from the melt and DFT then relaxed. One cell's values scatter about the glass's. Springs hindered gas molecules from forming while it was hot, and where there is Si they also hinder any O from bonding to C or H. The density is an input. So fast a quench leaves far more dangling bonds than a real film has, and the composition may really crystallise or unmix. VASP then calculated the cells in r²SCAN+rVV10 at one k-point, without spin. A cell counts as relaxed if no force is over 0.15 eV/Å. A learned potential proposes how the ions follow a strain or a field, and directions in which it slides are pinned. That can leave one cell's modulus a fifth too high. The moduli are Voigt's averages, an upper bound. Neighbours are counted within 0.4 Å of the sum of their covalent radii but not across four-membered rings, and their means are over the atoms other than hydrogen. The mean bond length averages each kind of bond's median, and leaves out bonds to hydrogen. The formation energy is from the elements' crystals and molecules, whose runs had their own cutoff and k-meshes, with no correction. The electrons' responses are plain r²SCAN's. The spectrum is of independent electrons on a finer mesh, with the empty bands raised by HSE06's shift. The index is at 633 nm, from ε∞ in a finite field, with that spectrum's dispersion. A defect's absorption can pull a cell's index below √ε∞.", "check_against_measurements": {"summary": "Against measurements on deposited films, at their measured densities, this method's mean error, and its root-mean-square error in a change, were: Young's modulus 15% high and 31% (9 cases, and 4 with no value); index 31% high and 76% (10 cases, and 7 with no value); dielectric constant κ 4% low and 23% (13 cases, and 1 with no value). Over amorphous materials of all sorts, they were 1% high and 2% for 50 bond lengths, and 1% high and 13% for 53 coordination numbers. The index did no better than predicting no change. No formation energy or thermal conductivity was compared.", "properties": {"Young's modulus": {"bar": "missed, with an error in a change of 31%, against a bar of 22% and 143% for predicting no change", "least_change_taken_as_resolved": "37%"}, "dielectric constant κ": {"bar": "missed, with an error in a change of 23%, against a bar of 15% and 40% for predicting no change", "least_change_taken_as_resolved": "27%"}, "mean bond length": {"bar": "missed, with an error in a change of 2.7% among films, against a bar of 2% and 22% for predicting no change", "least_change_taken_as_resolved": "4%"}, "mean coordination number": {"bar": "missed, with an error in a change of 13% (15% among films), against a bar of 10% and 69% for predicting no change", "least_change_taken_as_resolved": "17%"}}, "failed": {"refractive index": "an error in a change of 76%, against a bar of 3.5% and 18% for predicting no change"}}, "atoms_in_the_cell": {"C": 32, "N": 28, "Si": 37}, "density_g_per_cm3": 2.188, "youngs_modulus_gpa": 152.978, "mean_coordination": 3.278, "mean_bond_length_angstrom": 1.767, "formation_energy_ev_per_atom": -0.119, "pressure_gpa": -5.434, "bulk_modulus_gpa": 98.05, "shear_modulus_gpa": 61.686, "failures": [], "structure_from_the_learned_potential": {"cubic_cell_side_angstrom": 11.128, "positions_angstrom": {"C": [[4.966, 1.96, 9.301], [7.407, 7.176, 0.303], [8.041, 4.601, 7.668], [10.032, 9.236, 5.188], [9.192, 6.054, 9.243], [9.716, 1.741, 7.125], [5.511, 6.652, 6.543], [2.354, 1.755, 5.731], [5.462, 9.654, 0.005], [3.472, 6.402, 3.34], [0.519, 6.581, 2.015], [2.519, 0.264, 0.662], [8.797, 9.943, 2.663], [10.431, 6.604, 2.498], [9.218, 6.625, 3.007], [10.307, 2.044, 8.333], [4.688, 6.761, 3.466], [3.215, 5.99, 8.223], [7.039, 7.571, 1.553], [8.57, 6.03, 7.744], [4.745, 9.082, 0.968], [2.937, 2.059, 3.271], [0.072, 2.391, 1.606], [6.071, 10.252, 10.14], [8.979, 10.582, 1.442], [5.463, 3.676, 7.366], [1.417, 1.816, 6.652], [5.204, 2.785, 8.285], [2.788, 1.814, 4.545], [7.94, 2.765, 2.496], [9.727, 8.217, 5.854], [10.248, 2.196, 0.577]], "N": [[1.982, 8.51, 0.449], [10.146, 5.353, 5.214], [7.026, 4.436, 10.765], [10.939, 10.832, 10.292], [1.132, 4.291, 8.577], [1.836, 1.772, 9.641], [0.187, 3.108, 4.552], [9.02, 3.583, 3.123], [4.835, 6.047, 0.626], [7.218, 5.135, 4.861], [5.875, 6.373, 8.996], [5.139, 3.326, 1.4], [7.308, 2.278, 5.575], [7.367, 0.432, 8.303], [2.544, 4.358, 1.799], [10.315, 8.122, 0.085], [10.139, 1.025, 4.274], [0.263, 6.46, 7.507], [1.025, 6.125, 10.317], [7.217, 8.753, 7.469], [7.201, 8.078, 4.535], [3.253, 1.582, 0.788], [8.669, 9.167, 9.724], [5.632, 1.186, 3.238], [1.977, 4.929, 5.734], [8.033, 10.754, 5.616], [3.358, 4.044, 10.443], [7.277, 1.671, 0.049]], "Si": [[8.014, 1.015, 6.731], [6.883, 2.016, 3.864], [8.145, 8.14, 2.951], [6.176, 6.636, 4.858], [1.934, 2.683, 1.835], [4.129, 7.718, 7.955], [8.639, 1.336, 1.168], [8.924, 7.548, 10.39], [4.901, 5.392, 7.728], [1.801, 5.558, 2.873], [2.336, 5.162, 9.64], [0.985, 2.511, 8.322], [6.91, 7.022, 7.697], [0.748, 7.438, 0.385], [10.383, 2.507, 3.294], [3.005, 9.682, 0.806], [1.18, 0.473, 10.619], [4.004, 4.544, 0.866], [11.046, 5.753, 9.048], [9.979, 6.471, 6.512], [4.494, 1.924, 2.279], [8.291, 4.366, 9.501], [9.68, 2.545, 9.977], [7.063, 3.924, 6.266], [0.666, 4.728, 4.744], [9.249, 10.714, 4.316], [5.199, 7.394, 1.693], [10.911, 1.855, 5.678], [6.206, 5.988, 10.665], [6.787, 3.192, 0.852], [1.729, 5.532, 7.196], [7.376, 9.852, 8.837], [8.836, 5.101, 4.05], [9.814, 9.793, 10.937], [6.438, 0.907, 9.773], [3.393, 2.309, 10.252], [7.832, 9.043, 5.88]]}}, "structure_relaxed_by_dft": {"cubic_cell_side_angstrom": 11.128, "positions_angstrom": {"C": [[4.978, 1.909, 9.285], [7.396, 7.177, 0.332], [7.972, 4.602, 7.635], [9.966, 9.248, 5.194], [9.157, 6.017, 9.233], [9.747, 1.788, 7.102], [5.502, 6.675, 6.577], [2.399, 1.711, 5.712], [5.507, 9.662, 0.031], [3.484, 6.422, 3.366], [0.519, 6.585, 2.018], [2.547, 0.22, 0.676], [8.792, 9.99, 2.66], [10.433, 6.619, 2.505], [9.223, 6.627, 3.01], [10.376, 2.134, 8.296], [4.702, 6.764, 3.527], [3.233, 6.011, 8.247], [7.058, 7.556, 1.599], [8.552, 6.049, 7.721], [4.729, 9.07, 0.941], [2.914, 2.086, 3.232], [0.048, 2.382, 1.547], [6.115, 10.263, 10.178], [9.004, 10.617, 1.438], [5.38, 3.666, 7.355], [1.461, 1.823, 6.639], [5.163, 2.738, 8.249], [2.734, 1.799, 4.492], [7.936, 2.753, 2.528], [9.884, 8.193, 5.844], [10.188, 2.346, 0.53]], "N": [[1.991, 8.406, 0.453], [10.149, 5.342, 5.193], [6.969, 4.439, 10.755], [10.967, 10.804, 10.343], [1.229, 4.254, 8.532], [1.845, 1.752, 9.676], [0.239, 3.122, 4.515], [9.02, 3.551, 3.178], [4.802, 6.056, 0.642], [7.195, 5.159, 4.832], [5.841, 6.441, 9.016], [5.125, 3.354, 1.445], [7.258, 2.291, 5.581], [7.386, 0.446, 8.32], [2.522, 4.378, 1.793], [10.315, 8.09, 0.043], [10.195, 1.028, 4.284], [0.254, 6.376, 7.533], [1.007, 6.047, 10.314], [7.205, 8.782, 7.457], [7.201, 8.107, 4.565], [3.31, 1.531, 0.779], [8.64, 9.167, 9.741], [5.617, 1.162, 3.21], [1.998, 5.049, 5.69], [8.017, 10.816, 5.618], [3.381, 4.01, 10.45], [7.204, 1.67, 0.153]], "Si": [[8.018, 1.088, 6.759], [6.849, 1.988, 3.88], [8.174, 8.157, 2.978], [6.173, 6.647, 4.892], [1.899, 2.684, 1.808], [4.196, 7.694, 8.034], [8.634, 1.413, 1.177], [8.905, 7.523, 10.367], [4.908, 5.385, 7.757], [1.807, 5.576, 2.865], [2.357, 5.132, 9.64], [1.064, 2.471, 8.305], [6.931, 7.024, 7.706], [0.728, 7.362, 0.344], [10.411, 2.491, 3.273], [2.991, 9.624, 0.721], [1.215, 0.439, 10.627], [3.989, 4.537, 0.87], [11.015, 5.634, 9.057], [10.0, 6.432, 6.522], [4.483, 1.935, 2.273], [8.215, 4.304, 9.449], [9.625, 2.553, 9.913], [7.027, 3.938, 6.245], [0.686, 4.746, 4.727], [9.254, 10.765, 4.321], [5.202, 7.411, 1.692], [10.954, 1.89, 5.679], [6.182, 5.996, 10.679], [6.762, 3.212, 0.878], [1.76, 5.516, 7.212], [7.374, 9.875, 8.828], [8.821, 5.079, 4.037], [9.826, 9.768, 10.929], [6.49, 0.951, 9.827], [3.423, 2.262, 10.244], [7.708, 9.144, 5.876]]}}, "run_times": ["melt and quenches on learned NEPs in LAMMPS, and an anneal on PET-MAD-S 1.6, 6 runs (97 to 103 atoms): 4,139 to 6,689 s each on 4 vCPUs (AMD EPYC).", "r²SCAN+rVV10 relaxation in VASP, 6 runs (97 to 103 atoms): 373 to 1,469 s each on 16 vCPUs (AMD EPYC, Intel Xeon).", "r²SCAN response to a field in VASP, 4 runs (97 to 103 atoms): 895 to 2,063 s each on 16 vCPUs (AMD EPYC, Intel Xeon).", "r²SCAN response to a field in VASP (again, by damped steps, as the Born charges had missed their sum rule), with no result: 9,960 s on 16 vCPUs (AMD EPYC).", "r²SCAN+rVV10 elastic constants in VASP, 6 runs (97 to 103 atoms): 803 to 2,093 s each on 16 vCPUs (AMD EPYC, Intel Xeon).", "HSE06 levels in VASP, 4 runs (97 to 103 atoms): 87 to 146 s each on 16 vCPUs (AMD EPYC, Intel Xeon).", "r²SCAN optical spectrum in VASP, 4 runs (97 to 103 atoms): 381 to 943 s each on 16 vCPUs (AMD EPYC, Intel Xeon).", "r²SCAN response to a field in VASP (again, by damped steps, as the Born charges had missed their sum rule), 3 runs (97 to 103 atoms): 8,815 to 9,818 s each on 16 vCPUs (AMD EPYC).", "r²SCAN+rVV10 force constants in VASP, 3 runs (97 to 103 atoms): 458 to 1,541 s each on 16 vCPUs (AMD EPYC, Intel Xeon)."]}